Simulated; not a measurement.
{"formula": "La8C8Cl5", "space_group": "P2_1/c", "property": "relaxed structure and formation energy", "method": {"name": "r²SCAN", "program": "dft", "known_error": "On compounds other than oxides and halides in our tests, it missed measured formation enthalpies by 0.06 eV per atom and volumes by 1.6% on average. Its competing phases and elements may have used any of our builds. Put on one zero, their energies agreed within 0.13 meV per atom in nine of ten, but about one magnetic run in fifty ended in another state."}, "notes": ["A learned potential took the relaxation's first steps, and DFT finished it. No distortion of lower symmetry was looked for, except any that an order of spins or orbitals brings, so the crystal may be unstable against one.", "The hull is built from a list of measured and predicted phases of these elements, in the same method. Most of those were relaxed by a learned potential and then loosely by DFT, which in a few left the potential's cell as it was.", "The states at the Fermi level are averaged over about 0.1 eV.", "A label such as La1 counts that element's sites, in the structure's order.", "The formation energy is relative to double hcp La, graphite and Cl₂ molecules.", "Our list of phases has no other structure of this formula, so none was compared."], "values": {"formation_energy_eV_per_atom": -1.263, "energy_above_hull_meV_per_atom": 2, "cohesive_energy_eV_per_atom": 5.97, "band_gap_eV": 0.0, "states_at_fermi_level_per_eV_per_atom": 0.32, "unenhanced_sommerfeld_coefficient_mJ_per_K2_per_mol_of_atoms": 0.74, "density_g_per_cm3": 5.12, "volume_Å3_per_atom": 21.4, "magnetic_order": "none", "dimensions_of_bonding": 3, "is_polar": false, "nearest_neighbours_Å": {"C–C": 1.35, "La–C": 2.43, "La–Cl": 2.96}, "neighbours": {"La1": "4 C at 2.44 to 2.77 Å, 4 Cl at 3.08 to 3.88 Å and 4 La (1 at 3.76, 1 at 3.89 and 2 at 3.94 Å) [2 more C at 3.78 to 3.80 Å]", "La2": "5 C at 2.43 to 3.01 Å, 3 Cl (1 at 3.07, 1 at 3.09 and 1 at 3.28 Å) and 1 La at 3.56 Å", "La3": "5 C at 2.44 to 2.80 Å and 3 Cl (1 at 2.96, 1 at 3.04 and 1 at 3.25 Å)", "La4": "6 C at 2.64 to 2.84 Å, 3 Cl (1 at 2.99, 1 at 3.05 and 1 at 3.30 Å) and 1 La at 3.56 Å", "C1, C2, C3 and C4": "1 C at 1.35 Å and 5 La at 2.43 to 3.01 Å", "Cl1": "6 La (2 at 3.09, 2 at 3.25 and 2 at 3.52 Å)", "Cl2": "5 La at 3.04 to 3.30 Å", "Cl3": "5 La (4 at 2.96 to 3.08 and 1 at 3.88 Å)"}, "shortest_distances_of_other_pairs_Å": {"La–La": 3.51}, "lowest_mixture_of_other_formulas": [{"formula": "La3C3Cl2", "space_group": "P2_1/c", "share_of_atoms": 0.762, "formation_energy_eV_per_atom": -1.299, "structure_is_from": "the Materials Project"}, {"formula": "La2C2Cl", "space_group": "C2/c", "share_of_atoms": 0.238, "formation_energy_eV_per_atom": -1.157, "structure_is_from": "the Materials Project"}], "energy_above_that_mixture_meV_per_atom": 2}, "structure": {"cell": {"a": 7.804, "b": 17.07, "c": 6.959, "beta": 104.15}, "sites": [["La", "4e", 0.1995, 0.1735, 0.8898], ["La", "4e", 0.2728, 0.0497, 0.3811], ["La", "4e", 0.346, 0.5696, 0.3772], ["La", "4e", 0.4202, 0.6942, 0.8789], ["C", "4e", 0.3481, 0.2154, 0.279], ["C", "4e", 0.4034, 0.0851, 0.7767], ["C", "4e", 0.4534, 0.1603, 0.2296], ["C", "4e", 0.4783, 0.5384, 0.7793], ["Cl", "2a", 0, 0, 0], ["Cl", "4e", 0.0864, 0.5975, 0.9803], ["Cl", "4e", 0.1463, 0.7031, 0.4833]], "relaxed_in": "r²SCAN", "before_relaxation": {"source": "a calculated one from the Materials Project", "space_group": "P2_1/c", "cell": {"a": 7.824, "b": 17.179, "c": 6.922, "beta": 104.32}, "sites": [["La", "4e", 0.2057, 0.1744, 0.8923], ["La", "4e", 0.2751, 0.0505, 0.3819], ["La", "4e", 0.3434, 0.569, 0.376], ["La", "4e", 0.4138, 0.6943, 0.8746], ["C", "4e", 0.3544, 0.2156, 0.2816], ["C", "4e", 0.4072, 0.0862, 0.7781], ["C", "4e", 0.4588, 0.1599, 0.2328], ["C", "4e", 0.4776, 0.5378, 0.7784], ["Cl", "2a", 0, 0, 0], ["Cl", "4e", 0.0842, 0.5967, 0.9762], ["Cl", "4e", 0.1394, 0.7025, 0.4745]]}}, "notes_on_the_results": {"notes": ["Through its 4 C and 4 Cl, La1 shares faces with 3 La, edges with 9 La, and corners with 6 La. Through their 5 C and 3 Cl, La2 and La3 each share faces with 3 La, edges with 10 La, and corners with 3 La. Through its 6 C and 3 Cl, La4 shares faces with 6 La, edges with 7 La, and corners with 3 La.", "The relaxed crystal is itself among the listed phases, one from the Materials Project, and the Materials Project or the COD lists a sample in its space group.", "No lower state came from starting with parallel or opposed spins."]}, "run_times": {"relaxation_and_ground_state": ["The learned potential PET-MAD, first guess at the structure, which DFT may not use (42 atoms): 11 s on 4 vCPUs (AMD EPYC).", "r²SCAN single point, 4 runs (spin-polarised): from 24 s (42 atoms, 12 k-points) to 1.8 min (42 atoms, 48 k-points, light settings) on 16 vCPUs (AMD EPYC), summing to 4.0 min.", "r²SCAN single point, 10 runs (42 atoms): from 46 s (40 k-points, light settings) to 7.0 min (126 k-points) on 4 vCPUs, summing to 29 min.", "r²SCAN single point (42 atoms, 48 k-points, spin-polarised, light settings): 4 s on one H100 GPU.", "r²SCAN relaxation, 2 runs (42 atoms): 76 s (48 k-points, 7 steps) and 2.0 min (126 k-points, 6 steps) on 16 vCPUs (Intel Xeon).", "r²SCAN single point with band energies (42 atoms, 60 k-points, bands at 106 k-points): 5 s on one H100 GPU.", "Together these used 3.9 vCPU-hours and 9 s of an H100."]}}